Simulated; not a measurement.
{"formula": "CaSeO4", "space_group": "I4_1/amd", "property": "spin–orbit splittings at the band edges", "method": {"name": "r²SCAN with spin–orbit coupling", "program": "dft", "known_error": "In our tests on 11 semiconductors with no atom heavier than tellurium, r²SCAN's split-off energies were typically 5% under the measured ones (in Carrier and Wei, arXiv:cond-mat/0403409), while its gaps are usually too narrow, and its spin splittings have had only one test against measurement (Sakano et al., arXiv:1205.3005)."}, "notes": ["The bands, and so the gap, were made self-consistent with spin–orbit coupling, with no atom moved.", "The crystal has an inversion, which with time reversal keeps every level twofold, so no band's spins are split.", "The remaining notes are on the crystal's structure and ground state.", "The gap in r²SCAN is typically 20 to 30% too narrow, by our tests."], "values": {"r²SCAN_gap_without_the_coupling_eV": 4.5, "r²SCAN_gap_with_the_coupling_eV": 4.51, "valence_top_at": "Γ", "conduction_bottom_at": "Γ", "valence_spin_splitting_meV": 0, "valence_spin_splitting_coefficient_α_eV_Å": 0, "conduction_spin_splitting_meV": 0, "conduction_spin_splitting_coefficient_α_eV_Å": 0}, "structure": {"origin_choice": 2, "cell": {"a": 7.219, "c": 6.324}, "sites": [["Ca", "4a", 0, 0.75, 0.125], ["Se", "4b", 0, 0.25, 0.375], ["O", "16h", 0, 0.072, 0.2129]], "relaxed_in": "r²SCAN", "starting_structure": "a calculated one from the Open Quantum Materials Database"}, "ground_state": {"method": "r²SCAN", "program": "dft", "energy_above_hull_meV_per_atom": 0, "magnetic_order": "none"}, "notes_on_the_results": {"notes": ["Without the coupling, neither edge is a threefold level that lies clear of the other bands, so no split-off energy is given."]}, "run_times": {"this_property": ["r²SCAN+SOC single point with band energies (12 atoms, 4×4×4 k-mesh, with a search for the band edges over many further k-points): 7 s on 16 vCPUs (AMD EPYC)."]}}